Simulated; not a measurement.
{"formula": "Sr4IrAu", "space_group": "P4/mmm", "property": "electric field gradients and quadrupole couplings", "method": {"name": "r²SCAN", "program": "dft", "known_error": "These runs use's own PAW data, which differ from the ground state's."}, "notes": ["The gradients are for atoms at rest. Vzz is the tensor's principal value of largest size. A coupling is the size of eQVzz/h, for the isotope's tabulated quadrupole moment Q (Stone, IAEA, INDC(NDS)-0833, 2021).", "Spin–orbit coupling is left out, which can move the gradients at and beside Ir and Au. In our tests it moved some heavy elements' by next to nothing, and Bi's in Bi₂Se₃ by over half."], "caution": "Some of these results are doubtful; see the notes after them.", "values": {"sites": {"Sr": {"Vzz_1e21_V_per_m2": -1.67, "asymmetry": 0.84, "isotope": "87Sr", "quadrupole_coupling_size_MHz": 12.3, "highest_NQR_line_MHz": 1.93}, "Ir": {"Vzz_1e21_V_per_m2": -0.98, "asymmetry": 0.0, "isotope": "191Ir", "quadrupole_coupling_size_MHz": 19.4, "highest_NQR_line_MHz": 9.7}, "Au": {"Vzz_1e21_V_per_m2": -0.68, "asymmetry": 0.0, "Vzz_axis": "along c", "isotope": "197Au", "quadrupole_coupling_size_MHz": 8.99, "highest_NQR_line_MHz": 4.49}}}, "structure": {"cell": {"a": 5.219, "c": 7.455}, "sites": [["Sr", "4i", 0, 0.5, 0.2359], ["Ir", "1a", 0, 0, 0], ["Au", "1d", 0.5, 0.5, 0.5]], "relaxed_in": "r²SCAN", "starting_structure": "a calculated one from the Alexandria database"}, "ground_state": {"method": "r²SCAN", "program": "dft", "energy_above_hull_meV_per_atom": 40, "magnetic_order": "none"}, "notes_on_the_results": {"notes": ["At Au, a coarser mesh of k-points changes the gradient by 23%.", "By Löwdin's projections in the DFT code, Au's d orbitals hold 9.69 electrons, and dxy + dx²−y² − (dxz + dyz)/2 − dz² is +0.01, with z along the axis of Vzz. These counts move charge from anions to cations, so they compare only between sites with like neighbours, and to about 0.03 electron. A positive imbalance makes Vzz more positive, but uneven p orbitals, which aren't counted, often outweigh it.", "The gradient at Au is less sure than the known error says. Those of linear gold(I) were 11 to 38% too small, and those of square-planar gold(III) up to 1.9 mm/s off, most of all where the measured one is near zero.", "The gradient at Ir is less sure than the known error says.", "At Sr and Ir, a coarser mesh of k-points may change the gradient by up to a quarter, or by 0.04 × 10²¹ V/m² where it is small.", "Where the asymmetry is near 1, Vzz's sign and axis say little.", "The remaining notes are on the crystal's structure and ground state.", "Spin–orbit coupling takes the ground state's density of states at the Fermi level from 0.14 to 0.04 per eV per atom."]}, "run_times": {"this_property": ["r²SCAN single point with electric field gradients (6 atoms, 1,936 k-points): 92 s on 4 vCPUs (Intel Xeon).", "r²SCAN single point with electric field gradients on a coarser k-mesh as a check (6 atoms, 864 k-points): 42 s on 4 vCPUs (Intel Xeon).", "r²SCAN single point (6 atoms, 490 k-points): 14 s on 4 vCPUs (AMD EPYC).", "Together these used 9.9 vCPU-minutes."]}}